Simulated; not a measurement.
{"formula": "Cs2LiTlBr6", "space_group": "Fm-3m", "property": "band gap", "method": {"name": "HSE06, without phonons or spin–orbit coupling, but for the values that name the coupling", "program": "dft", "known_error": "In our tests on 150 semiconductors to which it gave 1 to 4 eV, HSE06 missed the measured gap by 0.3 eV on average, and was up to about 1 eV too narrow in ionic ones."}, "notes": ["The change that spin–orbit coupling makes to the gap is from HSE06 made self-consistent with it.", "In our tests on 16 gaps under 4 eV, HSE06 with the coupling was 0.2 eV narrower than measured on average, and it can be 1 eV narrower in an ionic crystal."], "values": {"band_gap_eV": 1.61, "gap_type": "direct", "valence_top_at": "Γ", "conduction_bottom_at": "Γ", "least_direct_gap_eV": 1.61, "band_gap_with_spin_orbit_eV": 1.5, "least_direct_gap_with_spin_orbit_eV": 1.5}, "structure": {"cell": {"a": 10.913}, "sites": [["Cs", "8c", 0.25, 0.25, 0.25], ["Li", "4a", 0, 0, 0], ["Tl", "4b", 0.5, 0.5, 0.5], ["Br", "24e", 0.2483, 0, 0]], "relaxed_in": "r²SCAN+rVV10", "starting_structure": "a calculated one from the Materials Project"}, "ground_state": {"method": "r²SCAN+rVV10", "program": "dft", "energy_above_hull_meV_per_atom": 5, "band_gap_eV": 0.98, "band_gap_with_spin_orbit_eV": 0.9, "magnetic_order": "none"}, "run_times": {"this_property": ["HSE06 single point, 2 runs (10 atoms): 4 s (16 k-points) and 7 s (4×4×4 k-mesh) on 16 vCPUs (AMD EPYC).", "HSE06+SOC single point (10 atoms, 16 k-points): 19 s on 16 vCPUs (AMD EPYC).", "Together these used 8.0 vCPU-minutes."]}}